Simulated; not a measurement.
{"formula": "Tl", "space_group": "P6_3/mmc", "property": "the elastic constants, and the bulk, shear and Young's moduli", "method": {"name": "small strains, starting from the crystal as relaxed in LDA", "program": "our DFT code", "run_in": "LDA", "as_run": ["Our DFT code strained the relaxed crystal, in LDA."], "in_general": "The cell is strained slightly along each independent direction, its atoms are relaxed, and the elastic constants are read from the stresses, in the ground state's own method and magnetic order. The moduli are Hill's means for a dense polycrystal at 0 K. They say how a perfect crystal gives at first, and nothing of when it yields or breaks. Our DFT code, VASP or ABINIT gives the forces and stresses, and our own scripts fit the constants to them. Outside our DFT code they also relax the atoms, and they correct VASP's stress for its cutoff."}, "notes": ["Our DFT code strained the relaxed crystal, in LDA."], "values": {"bulk_modulus_in_GPa": 44, "shear_modulus_in_GPa": 7, "Young's_modulus_in_GPa": 20}, "structure": {"cell": {"a": 3.407, "c": 5.422}, "sites": [["Tl", "2c", "1/3", "2/3", 0.25]], "relaxed_in": "LDA", "starting_structure": "a measured one from the Crystallography Open Database"}, "notes_on_the_results": {"notes": ["Elastic constants in GPa (atoms relaxed under strains of about 2%, x along a and y in the plane of a and b): C₁₁ = 49.1, C₁₂ = 42.0, C₁₃ = 36.3, C₃₃ = 67.3, C₄₄ = 9.3.", "A polycrystal, by Hill's mean: bulk modulus 43.7 GPa, shear modulus 6.8 GPa, Young's modulus 19.5 GPa, Poisson's ratio 0.43."]}, "run_times": {"this_calculation": ["Our DFT code, LDA relaxation in a fixed cell for the elastic constants, 2 runs (2 atoms, 8,640 k-points, 1 step): 4 s each on 4 vCPUs (AMD EPYC).", "Our DFT code, LDA relaxation in a fixed cell for the elastic constants, 2 runs (2 atoms, 8,640 k-points): 12 s (3 steps) and 28 s (4 steps) on 16 vCPUs (AMD EPYC).", "Together these used 11 vCPU-minutes."]}}